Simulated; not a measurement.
{"formula": "Ir2ZnSn", "space_group": "I4/mmm", "property": "plasma frequency and Fermi velocity", "method": {"name": "r²SCAN", "program": "The DFT code and BoltzTraP2 26.3.1", "known_error": "In our tests on 28 metals, its plasma frequencies missed the measured ones by 13% in the median and were mostly too high, most of all in the magnets Fe and FeSn, at 1.7 and 2.6 times the measured."}, "notes": ["BoltzTraP2 interpolated the bands from 301 irreducible k-points. The sums over the Fermi surface are at 300 K, without spin–orbit coupling. The plasma frequency is Drude's, unscreened. All electrons are taken to have one mean free path λ, which isn't calculated. Correlations that make electrons heavier are left out."], "values": {"plasma_frequency_eV": 6.66, "rms_fermi_velocity_1e5_m_per_s": 10.1, "resistivity_times_mean_free_path_1e-16_ohm_m2": 11.4, "lowest_plasma_frequency_eV": 5.86, "highest_plasma_frequency_eV": 8.02, "resistivity_times_mean_free_path_along_best_axis_1e-16_ohm_m2": 7.45, "resistivity_times_mean_free_path_along_worst_axis_1e-16_ohm_m2": 15.5}, "structure": {"cell": {"a": 4.206, "c": 6.901}, "sites": [["Ir", "4d", 0, 0.5, 0.25], ["Zn", "2a", 0, 0, 0], ["Sn", "2b", 0, 0, 0.5]], "relaxed_in": "r²SCAN", "starting_structure": "a calculated one from the Alexandria database"}, "ground_state": {"method": "r²SCAN", "program": "dft", "energy_above_hull_meV_per_atom": 61, "magnetic_order": "none"}, "notes_on_the_results": {"notes": ["The plasma frequency is 5.86 eV in the ab plane and 8.02 along c, with a root mean square of 6.66. On their own k-mesh, these sums have 0.25 states per eV and atom at the Fermi level.", "The resistivity times λ is 15.5 × 10⁻¹⁶ Ω m² in the ab plane and 7.45 along c, with a harmonic mean of 11.4."]}, "run_times": {"this_property": ["r²SCAN single point with band energies, 3 runs (4 atoms, 800 k-points): from 10 s (bands at 301 k-points) to 13 s (bands at 320 k-points) on 4 vCPUs (AMD EPYC), summing to 34 s.", "BoltzTraP2, band interpolation and Boltzmann transport, 2 runs (4 atoms, 5 bands): 8 s (114 irreducible k-points) and 16 s (301 irreducible k-points) on 4 vCPUs (Intel Xeon).", "Together these used 3.9 vCPU-minutes."]}}